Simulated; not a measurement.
{"formula": "PtSc6I10", "space_group": "P-1", "property": "relaxed structure and formation energy", "method": {"name": "r²SCAN+rVV10", "program": "our DFT code"}, "notes": ["A learned potential took the relaxation's first steps, and DFT finished it. No distortion of lower symmetry was looked for, except any that an order of spins or orbitals brings, so the crystal may be unstable against one.", "The values with spin–orbit coupling rest on a further run, with no atom moved. All the others leave it out. In our tests on six compounds, our DFT code and VASP differed by 0.01 eV per atom on average in the coupling's effect on the formation energy.", "The hull is built from a list of measured and predicted phases of these elements, in the same method. Most of those were relaxed by a learned potential and then loosely by DFT, which in a few left the potential's cell as it was.", "In our tests the cohesive energies of 22 transition metals missed by 0.4 eV per atom on average, and a compound carries its elements' errors in proportion.", "A label such as Sc1 counts that element's sites, in the structure's order.", "The formation energy is relative to fcc Pt, hcp Sc (ferromagnetic in r²SCAN+rVV10, unlike the real metal; the moments lower that metal by about 40 meV per Sc atom) and solid I₂.", "Our list of phases has no other structure of this formula, so none was compared."], "caution": "Some of these results are doubtful; see the notes after them.", "values": {"formation_energy_eV_per_atom": -1.345, "energy_above_hull_meV_per_atom": 0, "cohesive_energy_eV_per_atom": 4.05, "band_gap_eV": 0.85, "gap_is_direct": false, "least_direct_gap_eV": 0.9, "density_g_per_cm3": 5.2, "volume_Å3_per_atom": 32.57, "magnetic_order": "none", "formation_energy_with_spin_orbit_eV_per_atom": -1.331, "band_gap_with_spin_orbit_eV": 0.79, "least_direct_gap_with_spin_orbit_eV": 0.81, "dimensions_of_bonding": 3, "is_polar": false, "nearest_neighbours_Å": {"Pt–Sc": 2.56, "Sc–I": 2.87}, "neighbours": {"Pt": "6 Sc (2 at 2.56 and 4 at 2.58 Å) [octahedron, angles 86 to 94°]", "Sc1": "1 Pt at 2.58 Å, 5 I at 2.87 to 3.17 Å and 3 Sc (1 at 3.53 and 2 at 3.64 Å)", "Sc2": "1 Pt at 2.56 Å, 5 I at 2.92 to 3.16 Å and 4 Sc (1 at 3.57, 2 at 3.64 and 1 at 3.71 Å)", "Sc3": "1 Pt at 2.58 Å, 5 I at 2.87 to 3.15 Å and 2 Sc at 3.53 and 3.57 Å", "I1, I2 and I3": "3 Sc at 2.92 to 3.17 Å", "I4": "2 Sc at 2.87 Å (76° apart)", "I5": "4 Sc (2 at 3.03, 1 at 3.05 and 1 at 3.08 Å)"}, "lowest_mixture_of_other_formulas": [{"formula": "ScI3", "space_group": "R-3", "share_of_atoms": 0.428, "formation_energy_eV_per_atom": -1.437, "structure_is_by_analogy": true}, {"formula": "Sc12I25", "space_group": "P-1", "share_of_atoms": 0.396, "formation_energy_eV_per_atom": -1.326, "structure_is_from": "the Materials Project"}, {"formula": "Sc2Pt", "space_group": "Pnma", "share_of_atoms": 0.176, "formation_energy_eV_per_atom": -1.024, "structure_is_from": "the Materials Project"}], "energy_above_that_mixture_meV_per_atom": -25}, "structure": {"cell": {"a": 7.239, "b": 9.191, "c": 9.218, "alpha": 107.27, "beta": 97, "gamma": 104.65}, "sites": [["Pt", "1a", 0, 0, 0], ["Sc", "2i", 0.0277, 0.7135, 0.9146], ["Sc", "2i", 0.1121, 0.0382, 0.7567], ["Sc", "2i", 0.3519, 0.1255, 0.1649], ["I", "2i", 0.0875, 0.3706, 0.8185], ["I", "2i", 0.2109, 0.736, 0.6479], ["I", "2i", 0.2649, 0.0899, 0.4629], ["I", "2i", 0.3573, 0.4532, 0.2741], ["I", "2i", 0.454, 0.8156, 0.0939]], "relaxed_in": "r²SCAN+rVV10", "before_relaxation": {"source": "a guess, made by putting other elements into another crystal's structure, and relaxing or resizing it with learned potentials", "space_group": "P-1", "cell": {"a": 7.319, "b": 9.277, "c": 9.313, "alpha": 107.13, "beta": 96.83, "gamma": 104.44}, "sites": [["Pt", "1a", 0, 0, 0], ["Sc", "2i", 0.0292, 0.7173, 0.9165], ["Sc", "2i", 0.1117, 0.0406, 0.7593], ["Sc", "2i", 0.3481, 0.125, 0.1647], ["I", "2i", 0.0878, 0.3707, 0.8207], ["I", "2i", 0.2163, 0.7424, 0.6542], ["I", "2i", 0.2602, 0.0878, 0.4603], ["I", "2i", 0.3508, 0.4495, 0.2724], ["I", "2i", 0.4564, 0.8174, 0.0927]]}}, "notes_on_the_results": {"notes": ["Through its 5 I, Sc1 shares edges with 2 Sc, and corners with 6 Sc (Sc–I–Sc 76 to 173°). Through its 5 I, Sc2 shares edges with 2 Sc, and corners with 7 Sc (Sc–I–Sc 74 to 173°). Through its 5 I, Sc3 shares edges with 3 Sc, and corners with 5 Sc (Sc–I–Sc 74 to 172°). That count leaves out Pt.", "The relaxed crystal is itself among the listed phases, one built by analogy with a form of Y₆PtI₁₀.", "No moments survive from a start with parallel spins.", "The band gap is indirect, from the zone-boundary point k = (0.5, 0, −0.5) to a point near k = (0.21, 0.06, −0.41). At their nearest, the two edges' k-points lie 0.26 Å⁻¹ apart. The least direct gap lies at a point near k = (0.42, 0, −0.42). Here k is in the reciprocal axes of the conventional cell.", "In our tests on compounds of Rh, Ir, Pd, Pt or Au with oxygen or a halogen, so narrow a gap in r²SCAN+rVV10 was typically 45 to 65% narrower than HSE06's, which may itself be too wide."], "on_the_method": {"known_error": "On compounds with a large volume per atom in our tests, it missed measured formation enthalpies by 0.06 eV per atom and volumes by 1.7% on average. Its competing phases and elements may have used any of our builds. Put on one zero, their energies agreed within 0.13 meV per atom in nine of ten, but about one magnetic run in fifty ended in another state."}}, "run_times": {"relaxation_and_ground_state": ["The learned potential PET-MAD, first guess at the structure, which DFT may not use (17 atoms): 13 s on 4 vCPUs (AMD EPYC).", "Our DFT code, r²SCAN+rVV10 single point, 4 runs (17 atoms): from 15 s (24 k-points, spin-polarised) to 40 s (96 k-points) on 16 vCPUs (Intel Xeon), summing to 1.7 min.", "Our DFT code, r²SCAN+rVV10 relaxation (17 atoms, 36 k-points, 5 steps): 25 s on 16 vCPUs (Intel Xeon).", "Our DFT code, r²SCAN+rVV10 single point with band energies, 3 runs (17 atoms, 48 k-points): from 16 s (bands at 15 k-points) to 57 s (bands at 81 k-points) on 16 vCPUs (Intel Xeon), summing to 2.1 min.", "Our DFT code, r²SCAN+rVV10+SOC single point with band energies (17 atoms, 36 k-points, bands at 13 k-points): 63 s on 16 vCPUs (Intel Xeon).", "Together these used 85 vCPU-minutes."]}}